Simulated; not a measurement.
{"formula": "HgCd2O3", "space_group": "R-3m", "property": "point defect", "of": {"defect": "Li on Cd's site"}, "method": {"name": "HSE06 supercell at one k-point, with the atoms held where r²SCAN left them after a search in PBEsol, and corrected for its size", "program": "VASP 6.6.1, with our DFT code for the band gap and the permittivities, and pydefect 0.10.1 for the correction", "known_error": "Only two deep acceptors' levels were checked, which were 0.06 and 0.13 eV deeper than measured."}, "notes": ["Charges from +1 to −1 were calculated, in a supercell of 54 atoms whose images lie 10.3 Å apart. There, at one mean-value k-point, away from Γ, VASP relaxed ten defect structures with PBEsol, and then, with r²SCAN, the best at each charge that the defect held. A relaxation stops, often at its first step in the second functional, once it is predicted to gain under 4 meV more in the first or 8 meV in the second, and that gain is counted. One that runs out of steps may have up to 50 meV left. The size correction (after Kumagai and Oba) uses a static permittivity of 11.8 to 12.6 by axis.", "Only the nearest neighbours are listed, so longer bonds may be left out.", "The remaining notes are on the crystal's structure and ground state.", "The gap of an oxide of Zn, Cd, In or tetravalent Sn in r²SCAN is often half the real one."], "caution": "Some of these results are doubtful; see the notes after them.", "values": {"host_band_gap_eV": 1.31, "stable_charges": [0, -1], "transition_levels": [{"charges": "0/-1", "above_valence_band_eV": null, "below_conduction_band_eV": null}]}, "structure": {"cell": {"a": 3.42, "c": 26.827}, "sites": [["Hg", "3a", 0, 0, 0], ["Cd", "6c", 0, 0, 0.2161], ["O", "3b", 0, 0, 0.5], ["O", "6c", 0, 0, 0.0736]], "relaxed_in": "r²SCAN", "starting_structure": "a calculated one from the Alexandria database"}, "ground_state": {"method": "r²SCAN", "program": "our DFT code", "energy_above_hull_meV_per_atom": 7, "magnetic_order": "none"}, "notes_on_the_results": {"notes": ["VASP then ran HSE06 on three of the defect's structures and on the perfect cell, with the atoms held. Those are the states that were stable in r²SCAN or might become so, and the hybrid hasn't tested any other charge. The valence-band top is the perfect cell's highest level, moved by r²SCAN's step from its k-point to the true top, and the gap of 1.3 eV is HSE06's by our DFT code. These values leave out spin–orbit coupling, which widens the ground state's gap by 0.03 eV.", "A carrier is widely spread in the hybrid. In so small a cell its exchange with itself and the size correction then make its level too deep, so that isn't settled. In our tests such acceptors came out 0.15 to 0.35 eV deeper than measured.", "As the Fermi level rises through the gap, the defect's charge goes from 0 to −1. (0/−1) isn't settled, and came out 0.30 eV above the valence-band top and 1.01 eV below the conduction-band bottom. No positive state was found to be stable in the gap (though the crossing (+1/0) lies only 0.21 eV inside the valence band).", "Counting from the valence-band top, the study from r²SCAN's energies, in the same gap, has (0/−1) shallow, about 0.15 eV from the valence-band top by a hydrogen-like model.", "At a charge of −1, it has 3 O at 2.03 Å, where Cd had 6 O at 2.30 to 2.38 Å (of which 3 O are now 2.67 Å away), and lies 0.3 Å off the site. At a charge of 0, with one unpaired electron and 73% of the atoms' spin on three O, it has 3 O at 2.02 Å, where Cd had 6 O at 2.30 to 2.38 Å (of which 3 O are now 2.68 to 2.72 Å away), and lies 0.4 Å off the site.", "At a charge of +1, HSE06 leaves a force of 1.1 eV/Å, net of any in the perfect cell, on an atom of a localised state that misses being stable by 0.21 eV, so that state might gain up to some tenths of an eV by relaxing. At a charge of 0 a carrier has a wide orbital, which in so small a cell gains up to 0.16 eV too much by exchange with itself, so it may be bound that much less."]}, "run_times": {"this_property": ["Our DFT code, r²SCAN single point (6 atoms, 98 k-points): 15 s on 4 vCPUs (Intel Xeon).", "Our DFT code, HSE06 single point with band energies, 2 runs (6 atoms, 169 k-points): 24 s (bands at 1 k-point) and 40 s (bands at 3 k-points) on 16 vCPUs (AMD EPYC).", "Our DFT code, r²SCAN single point with band energies (6 atoms, 432 k-points, bands at 4 k-points): 6 s on 4 vCPUs (AMD EPYC).", "Our DFT code, r²SCAN DFPT Γ-point phonons, permittivity and Born charges with their ground state (6 atoms, 512 k-points, 1,352-point k-mesh for the density and further k-points of its own for the field's response): 15 min on 4 vCPUs (Intel Xeon Platinum 8488C).", "pydefect, finite-size charge corrections, 13 runs: 2 s each on 4 vCPUs, summing to 26 s.", "Its runs, timed or not, include those on the perfect crystal, and the semilocal search for the defect's structures."]}}